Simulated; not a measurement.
{"title": "A matched pair for the selective deposition of Mo: MoCl₅, with APTES as the inhibitor, on TiN(100) and on Al₂O₃", "precursor": "MoCl₅ [molybdenum pentachloride]", "inhibitor": "APTES [(3-aminopropyl)triethoxysilane]", "series": ["Selective deposition: MoCl₅ [molybdenum pentachloride], after each inhibitor, on two surfaces. The first is bare TiN(100), and the second is amorphous Al₂O₃ with 7.2 OH per nm²"], "method": "Plane-wave PAW DFT, on periodic slabs. Learned potentials quenched any glass and proposed the poses and paths, and r²SCAN+rVV10 refined the lowest, so it gives the structures, bond lengths and charges. The other functionals' energies are single points on those structures, with hybrids only where the slab has a gap. A lower pose or path may exist, and only a few sorts of first reaction were searched. On a layer those were up to three sorts at what is left of the surface, and one attack on the inhibitor.", "known_errors": "Such calculations failed our test of whether they predict a measured selectivity. A kinetic rule, which we fixed beforehand, turned their energies into a call of growth on one surface, on the other, or with no selectivity. It was right for 22 of 50 published cases (44%), where always saying “no selectivity” is right for 25. Of the 25 selective cases it got 6 and had 3 backwards, and it called 9 of the other 25 selective. Where all the functionals agreed it was right for 19 of 38. On 24 further cases it got 11, as does that same guess. This tests the slabs, the energies and that rule together, and says nothing of any one energy's accuracy. The simpler comparisons of rates that are given here weren't tested themselves, and neither they nor the methods' agreement should be read as a forecast of whether or where a film grows. Each surface is one small, ideal patch, which is taken to stay as it is. A rate is that of the most reactive site that was found, however scarce, so a face with few such sites can seem as reactive as one with many. Steps, grain boundaries, dirt, later reactions, the precursor's decomposition in the gas and the growth of nuclei are left out, so a ratio of first steps' rates isn't a film's selectivity. This method's transition states missed our check against measurements: r²SCAN+rVV10 put 18 of 19, mostly of small molecules on silicon and metals, lower against the gas than experiments do, and was off by 0.38 eV on average (76% of their mean size, or 3.7 decades in a rate at 250 °C), and rev-vdW-DF2 by 0.30 eV (59%). A second check judged r²SCAN+rVV10's mean errors by pass marks that we fixed beforehand. Its measurements are mostly of small molecules, and its desorptions mostly of weakly bound ones, near 200 K. The 55 free-energy barriers to desorption from metals were 22% off, mostly too high, which passes, but is no better than guessing one value for all (rev-vdW-DF2 was 30% off, mostly too low, and misses). Without Au and Ag r²SCAN+rVV10's error is 32%, which would miss. The 31 on bare oxides and graphite were 18% off, which passes (rev-vdW-DF2 was 29% off, and misses). The 20 prefactors of desorption were 1.5 decades off, mostly too high, which only just passes, but is no better than guessing one value for all. The 16 free-energy barriers to a first reaction on metals were 26% off, mostly too low, which misses (rev-vdW-DF2 was 26% off, mostly too low, and misses). The 14 free-energy barriers to a layer's decomposition on metals were 51% off, mostly too high, which misses, and is no better than guessing one value for all (rev-vdW-DF2 was 50% off, and misses). The worst was four times too high, in a perfect layer that left its fragments no free site, and 3 more layers gave no value. The 10 chances that a precursor reacts at a collision were 4.2 decades off, too high in 8, which misses, and is no better than guessing one value for all (rev-vdW-DF2 was 4.0 decades off, too high in 8, and misses). About half of those references are our estimates from the dose that saturates a face, whereas the calculation is for its best site. The 12 chances that H₂ or CH₄ reacts at a collision with a metal were 1.6 decades off, too high in 12, which passes (rev-vdW-DF2 was 1.0 decades off, too high in 10, and passes). The 43 full layers' densities were 27% off, which misses. On metals the outcome was right for 42 of 43 molecules that react on heating, and 18 of 27 that leave whole, which misses. Another 5 of its slowest cases hadn't ended. No rate was checked for a precursor of Mo, Ru or Hf, on a native oxide, or for any precursor on a layer. The Al₂O₃ slab isn't in its lowest form. The values here count from the slab as it was prepared, unless they say otherwise.", "definitions": "Energies are electronic ones, in eV, with no zero-point term. A binding energy, a top and a reaction energy count from the surface and the molecule apart, and are negative where they lie lower. A reaction's top is its highest saddle, or what stands in for one, and its products may lie higher still. Its barrier is that top above the whole molecule's bound state, as it's given. No barrier was searched between that state and the gas or a path's start, so the desorption barrier is taken as the binding's size. A reaction's values are those of the site where its path was followed, and its product may lie lower at another. A table of the fastest reaction's rates takes each method's own fastest at each temperature. But on a layer each reaction's way in from the gas was followed too, and gives the top where it's the harder step. A layer's loss counts from the intact layer, with any co-reactant apart. It's that of one of the better-held molecules, so a weaker one may go sooner, and the last ones later. A method that has no value for it is given r²SCAN+rVV10's in the fates. Those and the uptakes are a freshly dosed layer's, before any co-reactant. A star marks what is bound to the surface, and ·H a molecule or ligand that has taken up a hydrogen.", "rates": {"about": "Rates are by transition-state theory, from each named method's energies on r²SCAN+rVV10's structures, with a value for each temperature. The spread is the range of the methods' logarithms. rev-vdW-DF2 and optB88-vdW are close kin, so their agreement shows little. Gases are ideal, with their translation, rigid rotation, symmetry number and spin. Calculated vibrations are r²SCAN+rVV10's harmonic ones, of the whole molecule and of the surface's light atoms that it engages. A small imaginary one counts as real, and any under 50 cm⁻¹ is raised to that. Vibrations from the clean face are r²SCAN+rVV10's harmonic ones for the same sort of state without the inhibitor, so they leave out any entropy that crowding takes. Estimated vibrations come from a rule of ours, which turns a gas's rigid motions into soft vibrations and is fitted to calculated ones, so their prefactors are only typical ones. On 919 calculated states, most of them outside that fit, it misses the free energy's thermal part by 12% on average (about 13-fold in a rate at 280 °C), and by far more with bulky ligands, so it's shifted to match a like calculated state where there is one. Every site is taken to cover 0.2 nm², to match the calculated one, to ignore its neighbours and to trap each molecule that strikes it while it's empty. Desorption follows from that by detailed balance. “At once” marks a constant over kT/h, about 10¹³ s⁻¹, where this theory fails and no spread is given. A reaction's rate is how fast an unreacted site is converted for good, if that were its only reaction. A product can fall back until its by-product leaves, or until a further step uses it up, which is assumed to take a second. Only the time that a site spends unreacted is counted, so a rate can exceed that step's. A layer's group that leaves as a molecule counts as lost only once it's in the gas. An H atom that splits off an arriving molecule on a metal is assumed not to return. The rate includes the wait for a molecule, so it can't exceed the collisions, and methods that all reach that limit may still differ on the barrier. Tunnelling, other conformers and a weakly bound molecule's free gliding are left out, so the spread isn't the whole error. These are single steps on an ideal face, and not rates of growth.", "celsius": [250, 400, 550], "pressures_Pa": {"precursor": 10, "inhibitor": 100}}, "surfaces": {"TiN(100)": {"is": "bare TiN(100)", "work_function_eV": {"r²SCAN+rVV10": 2.79}}, "Al₂O₃": {"is": "amorphous Al₂O₃ with 7.2 OH per nm²", "note": "This is one patch of 1.1 nm² of one glass, whose sites differ from each other and from other patches'.", "its_form_here": "These are the values of another form of the surface, 0.15 eV below the prepared one in r²SCAN+rVV10, to which it relaxed once a molecule was taken off.", "slab's_band_edges_from_the_vacuum_eV": {"r²SCAN+rVV10": {"highest_filled": -6.02, "lowest_empty": -1.62}, "HSE06-D3(BJ)": {"highest_filled": -6.81, "lowest_empty": -1.44}}}}, "precursor_on_the_clean_surfaces": {"TiN(100)": {"cell": "1.16 nm², 104 atoms before the gas, 3×3 k-points and 510 eV", "whole_molecule": {"held_by": "4 bonds between its Cl and the face's Ti and 1 bond between its Mo and the face's N", "shortest_distances_Å": {"its Cl to the face's Ti": 2.42, "its Mo to the face's N": 2.23}, "its_most_stretched_bond": "Mo–Cl, by 10%", "bader_charge_of_the_bound_molecule_e": -1.43, "binding_energy_eV": {"r²SCAN+rVV10": -6.57, "rev-vdW-DF2": -5.69, "optB88-vdW": -5.89, "spread": "0.88 eV (13%)"}, "vibrations": "calculated", "desorption": {"log10_prefactor_per_second_at_400_C": 18.9, "log10_rate_constant_per_second": {"r²SCAN+rVV10": [-43.1, -29.3, -20.5], "rev-vdW-DF2": [-34.6, -22.7, -15.1], "optB88-vdW": [-36.6, -24.2, -16.4], "spread": [8.5, 6.6, 5.4]}}}, "fastest_reaction_by_r²SCAN+rVV10_at_400_C": {"equation": "MoCl₅ → MoCl₄* + Cl*", "doubts": ["Some of these results are doubtful; see the notes after them."], "sort": "scission of its Mo–Cl bond", "lengths_at_its_top_Å": {"Mo–Cl, parting": 3.46}, "bader_charge_of_the_gas's_atoms_at_its_end_e": -1.78, "top_eV": {"r²SCAN+rVV10": -5.63, "rev-vdW-DF2": -4.83, "optB88-vdW": -5.07, "spread": "0.80 eV (14%)"}, "reaction_energy_eV": {"r²SCAN+rVV10": -6.79, "rev-vdW-DF2": -5.97, "optB88-vdW": -6.19, "spread": "0.82 eV (12%)"}, "vibrations": "calculated", "log10_prefactor_per_second_at_400_C": 12.8, "notes_on_the_results": {"doubts": ["By r²SCAN+rVV10 at 400 °C its product mostly falls back, so its rate rests on the assumed further step, and would be higher if that is quicker."]}}}}, "inhibitor_on_the_clean_surfaces": {"TiN(100)": {"cell": "1.16 nm², 104 atoms before the gas, 3×3 k-points and 540 eV", "doubts": ["Some of these results are doubtful; see the notes after them."], "whole_molecule": {"held_by": "1 bond between its Si and the face's N, 3 bonds between its O and the face's Ti and 1 bond between its N and the face's Ti", "shortest_distances_Å": {"its Si to the face's N": 1.77, "its O to the face's Ti": 2.08, "its N to the face's Ti": 2.37}, "its_most_stretched_bond": "Si–O, by 13%", "bader_charge_of_the_bound_molecule_e": -0.06, "binding_energy_eV": {"r²SCAN+rVV10": -2.99, "rev-vdW-DF2": -2.52, "optB88-vdW": -2.8, "spread": "0.47 eV (16%)"}, "vibrations": "calculated", "desorption": {"log10_prefactor_per_second_at_400_C": 22.5, "log10_rate_constant_per_second": {"r²SCAN+rVV10": [-5.3, 0.9, 4.8], "rev-vdW-DF2": [-0.8, 4.4, 7.7], "optB88-vdW": [-3.5, 2.3, 6.0], "spread": [4.5, 3.5, 2.9]}}}, "fastest_reaction_by_r²SCAN+rVV10_at_400_C": {"equation": "APTES → C₉H₂₂NO₃Si* + H*, by N–H scission, with the H going to the face's N", "doubts": ["Some of these results are doubtful; see the notes after them."], "sort": "scission of its N–H bond at the face's N", "lengths_at_its_top_Å": {"N–H, parting": 1.47, "H–N, forming": 1.17}, "bader_charge_of_the_gas's_atoms_at_its_end_e": -0.3, "vibrations": "calculated and estimated", "log10_prefactor_per_second_at_400_C": 14.6, "notes_on_the_results": {"doubts": ["By r²SCAN+rVV10 at 400 °C its H could return within a second, so its rate holds only if that H is carried off.", "Its product is only a shoulder just past the saddle, and no settled form of it was found.", "On its path the molecule comes near its periodic image, so the values include that contact."]}}, "other_reactions": [{"equation": "APTES → Si(OEt)₂(C₃H₈N)* + OEt*", "doubts": ["Some of these results are doubtful; see the notes after them."], "notes_on_the_results": {"doubts": ["At 400 °C its product mostly falls back.", "Its product is only a shoulder just past the saddle, and no settled form of it was found.", "On its path the molecule comes near its periodic image, so the values include that contact."]}}, {"equation": "APTES → C₉H₂₂NO₃Si* + H*, by C–H scission, with the H going to the face's N", "doubts": ["Some of these results are doubtful; see the notes after them."], "notes_on_the_results": {"doubts": ["At 400 °C its product mostly falls back.", "On its path the molecule comes near its periodic image, so the values include that contact."]}}], "notes_on_the_results": {"doubts": ["The bound molecule comes within 2.7 Å of its periodic image, so its energy includes that contact."]}}, "Al₂O₃": {"cell": "1.11 nm², 111 atoms before the gas, 1×1 k-points and 540 eV", "doubts": ["Some of these results are doubtful; see the notes after them."], "whole_molecule": {"held_by": "1 bond between its N and the face's Al and 1 hydrogen bond between its O and the face's H", "shortest_distances_Å": {"its N to the face's Al": 2.04, "its O to the face's H": 1.94}, "bader_charge_of_the_bound_molecule_e": 0.02, "binding_energy_eV": {"r²SCAN+rVV10": -2.31, "rev-vdW-DF2": -2.08, "optB88-vdW": -2.49, "HSE06-D3(BJ)": -2.34, "ωB97M-V": -2.4, "spread": "0.41 eV (18%)"}, "vibrations": "calculated", "desorption": {"log10_prefactor_per_second_at_400_C": 21.1, "log10_rate_constant_per_second": {"r²SCAN+rVV10": [0.4, 5.0, 7.9], "rev-vdW-DF2": [2.6, 6.7, 9.3], "optB88-vdW": [-1.3, 3.7, 6.8], "HSE06-D3(BJ)": [0.1, 4.8, 7.7], "ωB97M-V": [-0.5, 7.4]}}}, "fastest_reaction_by_r²SCAN+rVV10_at_400_C": {"equation": "O–H* + APTES → O–Si(OEt)₂(C₃H₈N)* + EtOH", "doubts": ["Some of these results are doubtful; see the notes after them."], "sort": "exchange of its OEt with the face's O–H", "lengths_at_its_top_Å": {"O–H, parting": 1.12, "Si–O, parting": 1.92, "H–O, forming": 1.31, "Si–O, forming": 1.76}, "reaction_energy_with_the_by_product_in_the_gas_eV": {"r²SCAN+rVV10": -1.78, "rev-vdW-DF2": -1.6, "optB88-vdW": -1.83, "HSE06-D3(BJ)": -1.87, "ωB97M-V": -1.83, "spread": "0.27 eV (15%)"}, "the_same_with_the_product_settled_to_a_lower_form_which_the_rates_do_not_use_eV": {"r²SCAN+rVV10": -2.04, "rev-vdW-DF2": -1.84, "optB88-vdW": -2.1, "HSE06-D3(BJ)": -2.12, "ωB97M-V": -2.1, "spread": "0.28 eV (14%)"}, "desorption_barrier_of_the_by_product_eV": {"r²SCAN+rVV10": 1.0, "rev-vdW-DF2": 0.97, "optB88-vdW": 1.14, "HSE06-D3(BJ)": 1.0, "ωB97M-V": 1.0, "spread": "0.17 eV (17%)"}, "vibrations": "calculated", "log10_prefactor_per_second_at_400_C": 11.9, "notes_on_the_results": {"doubts": ["On its path the molecule comes near its periodic image, so the values include that contact."]}}, "other_reactions": [{"equation": "APTES → C₉H₂₂NO₃Si* + H*, by N–H scission", "doubts": ["Some of these results are doubtful; see the notes after them."], "notes_on_the_results": {"doubts": ["At 400 °C its product mostly falls back.", "On its path the molecule comes near its periodic image, so the values include that contact."]}}, {"equation": "OH* + APTES → C₉H₂₂NO₃Si* + H₂O", "doubts": ["Some of these results are doubtful; see the notes after them."], "r²SCAN+rVV10": {"reaction_energy_with_the_by_product_in_the_gas_eV": -0.5}, "notes_on_the_results": {"doubts": ["On its path the molecule comes near its periodic image, so the values include that contact.", "A path with a saddle 0.72 eV lower was passed over, for its poorer product or its other stages."]}}], "notes_on_the_results": {"doubts": ["The bound molecule comes within 2.9 Å of its periodic image, so its energy includes that contact."]}}}, "inhibitor_layers": {"TiN(100)": {"form": "a layer of whole APTES molecules (APTES → APTES*)", "doubts": ["Some of these results are doubtful; see the notes after them."], "molecules_in_the_cell": 2, "molecules_per_nm2": 1.1, "height_Å": 4.2, "bonds_to_the_face": {"N–Ti": {"for_each_molecule": 1.0, "mean_Å": 2.33}, "Si–N": {"for_each_molecule": 1.0, "mean_Å": 1.76}, "O–Ti": {"for_each_molecule": 3.0, "mean_Å": 2.17}}, "share_of_the_face_hidden_from_above": 0.85, "widest_opening_from_above_Å": 2.4, "widest_opening_with_one_missing_Å": 7.1, "energy_of_adding_the_first_eV": {"r²SCAN+rVV10": -3.1, "rev-vdW-DF2": -2.64, "optB88-vdW": -2.91, "spread": "0.46 eV (15%)"}, "notes_on_the_results": {"doubts": ["The program warned of the cell with 3 molecules (density in vacuum)."]}}, "Al₂O₃": {"form": "a layer of SiC₇H₁₈NO₂ from APTES, held by Si–O and N–Al bonds, in place of some of the face's H (APTES + H* → SiC₇H₁₈NO₂* + C₂H₆O)", "doubts": ["Some of these results are doubtful; see the notes after them."], "bonds_to_the_face": {"N–Al": {"mean_Å": 2.04}, "Si–O": {"mean_Å": 1.59}}, "hydrogen_bonds": {"the face's O–H to its O": {"mean_Å": 1.75}}, "share_of_the_face_hidden_from_above": 0.58, "widest_opening_from_above_Å": 5.1, "face's_protons_left_in_the_cell": {"O–H": 7}, "energy_of_adding_the_first_eV": {"r²SCAN+rVV10": -2.16, "rev-vdW-DF2": -2.0, "optB88-vdW": -2.28, "HSE06-D3(BJ)": -2.26, "ωB97M-V": -2.22, "spread": "0.28 eV (13%)"}, "loss_by_heat": {"equation": "C₇H₁₈NO₃Si* + H* → C₇H₁₉NO₃Si", "top_eV": {"r²SCAN+rVV10": 0.8, "rev-vdW-DF2": 0.73, "optB88-vdW": 0.76, "HSE06-D3(BJ)": 0.81, "ωB97M-V": 0.87, "spread": "0.14 eV (18%)"}, "note": "In r²SCAN+rVV10 its top is crossed far faster than this, and the rate is set by the escape of what leaves.", "reaction_energy_with_the_by_product_adsorbed_eV": {"r²SCAN+rVV10": 0.7, "rev-vdW-DF2": 0.57, "optB88-vdW": 0.58, "HSE06-D3(BJ)": 0.7, "ωB97M-V": 0.72, "spread": "0.15 eV (21%)"}, "reaction_energy_with_the_by_product_in_the_gas_eV": {"r²SCAN+rVV10": 2.69, "rev-vdW-DF2": 2.38, "optB88-vdW": 2.73, "HSE06-D3(BJ)": 2.78, "ωB97M-V": 2.77, "spread": "0.40 eV (15%)"}, "vibrations": "calculated", "log10_rate_per_molecule_per_second": {"r²SCAN+rVV10": [-3.7, 1.8, 5.2], "rev-vdW-DF2": [-0.7, 4.1, 7.1], "optB88-vdW": [-4.0, 5.0], "HSE06-D3(BJ)": [-4.5, 1.2, 4.7], "ωB97M-V": [-4.4, 1.2, 4.7]}}, "notes_on_the_results": {"doubts": ["The layer that we call full hides 58% of the face, not counting the face's own groups, and has an opening 5.1 Å wide. One more molecule can be added, and only our criterion on its energy stops the layer there."]}}}, "precursor_on_a_full_layer": {"TiN(100)": {"note": "These take the layer as given, though r²SCAN+rVV10 doesn't show it to stay at 400 or 550 °C.", "cell": "1.78 nm², with 234 atoms in the slab and its layer, 2×2 k-points and a cutoff of 540 eV", "whole_molecule": {"held_by": "bonding of its Cl to the face's Ti and hydrogen bonding of its Cl to an inhibitor's H", "shortest_distances_Å": {"its Cl to an inhibitor's H": 2.56, "its Cl to the face's Ti": 2.49}, "height_of_its_Mo_above_the_undisturbed_layer's_highest_heavy_atom_Å": 0.6, "bader_charge_of_the_bound_molecule_e": -1.61, "binding_energy_eV": {"r²SCAN+rVV10": -5.05, "rev-vdW-DF2": -3.85, "optB88-vdW": -4.25, "spread": "1.20 eV (24%)"}, "vibrations": "estimated", "desorption": {"log10_prefactor_per_second_at_400_C": 19.3, "log10_rate_constant_per_second": {"r²SCAN+rVV10": [-28.6, -17.9, -11.1], "rev-vdW-DF2": [-17.0, -8.9], "optB88-vdW": [-20.9, -11.9, -6.3]}}}, "reactions": "No further reaction was searched, since in the learned potential the precursor reacts freely with the face itself. The products of scission of its Mo–Cl bond didn't keep their bonds as DFT relaxed them."}, "Al₂O₃": {"note": "These take the layer as given, though r²SCAN+rVV10 doesn't show it to stay at 400 or 550 °C.", "cell": "1.11 nm², with 139 atoms in the slab and its layer, 1×1 k-points and a cutoff of 540 eV", "doubts": ["Some of these results are doubtful; see the notes after them."], "not_searched": ["The products of scission of its Mo–Cl bond didn't keep their bonds as DFT relaxed them.", "The products of an attack at the N that anchors the inhibitor, with a ligand going to the face's Al didn't keep their bonds as DFT relaxed them."], "whole_molecule": {"held_by": "bonding of its Mo to the face's O and hydrogen bonding of its Cl to the face's H", "shortest_distances_Å": {"its Cl to the face's H": 2.35, "its Mo to the face's O": 2.04}, "height_of_its_Mo_above_the_undisturbed_layer's_highest_heavy_atom_Å": -0.8, "bader_charge_of_the_bound_molecule_e": -0.22, "binding_energy_eV": {"r²SCAN+rVV10": -2.01, "rev-vdW-DF2": -1.68, "optB88-vdW": -2.02, "HSE06-D3(BJ)": -2.2, "spread": "0.52 eV (26%)"}, "vibrations": "estimated", "desorption": {"log10_prefactor_per_second_at_400_C": 18.3, "log10_rate_constant_per_second": {"r²SCAN+rVV10": [-1.0, 3.3, 6.0], "rev-vdW-DF2": [2.1, 5.8, 8.0], "optB88-vdW": [-1.1, 3.3, 6.0], "HSE06-D3(BJ)": [-2.8, 1.9]}}}, "fastest_reaction_by_r²SCAN+rVV10_at_400_C": {"equation": "O–H* + MoCl₅ → O–MoCl₄* + HCl", "doubts": ["Some of these results are doubtful; see the notes after them."], "sort": "exchange of its Cl with the face's O–H", "lengths_at_its_top_Å": {"O–H, parting": 1.26, "H–Cl, forming": 1.51, "Mo–O, forming": 1.87}, "barrier_eV": {"r²SCAN+rVV10": 0.88, "rev-vdW-DF2": 0.77, "optB88-vdW": 0.87, "HSE06-D3(BJ)": 0.94, "spread": "0.17 eV (19%)"}, "top_eV": {"r²SCAN+rVV10": -1.13, "rev-vdW-DF2": -0.92, "optB88-vdW": -1.15, "HSE06-D3(BJ)": -1.26, "spread": "0.34 eV (30%)"}, "reaction_energy_with_the_by_product_in_the_gas_eV": {"r²SCAN+rVV10": -1.69, "rev-vdW-DF2": -1.48, "optB88-vdW": -1.67, "HSE06-D3(BJ)": -1.98, "spread": "0.50 eV (30%)"}, "desorption_barrier_of_the_by_product_eV": {"r²SCAN+rVV10": 0.33, "rev-vdW-DF2": 0.29, "optB88-vdW": 0.38, "HSE06-D3(BJ)": 0.33, "spread": "0.09 eV (27%)"}, "vibrations": "calculated and from the clean face and estimated", "log10_prefactor_per_second_at_400_C": 13.2, "notes_on_the_results": {"doubts": ["Other bonds changed too, or an inhibitor was pushed up, and the energies include that."]}}, "log10_rate_of_the_fastest_reaction_per_site_per_second": {"r²SCAN+rVV10": [4.0, 4.1, 4.0], "rev-vdW-DF2": [4.1, 4.1, 3.9], "optB88-vdW": [4.1, 4.1, 4.0], "HSE06-D3(BJ)": [4.1, 4.0]}, "notes_on_the_results": {"doubts": ["A proton of the surface has already moved in the bound state, from which no path was searched, so a barrier from it is an upper limit, and a rate that waits on it a lower one.", "Other bonds changed too, or an inhibitor was pushed up, and the energies include that."]}}}, "precursor_on_a_layer_with_one_molecule_missing": {"TiN(100)": {"note": "These take the layer as given, though r²SCAN+rVV10 doesn't show it to stay at 400 or 550 °C.", "cell": "1.78 nm², with 197 atoms in the slab and its layer, 2×2 k-points and a cutoff of 540 eV", "not_searched": ["No further reaction was searched, since in the learned potential the precursor reacts freely with the face itself."], "whole_molecule": {"held_by": "bonding of its Cl to the face's Ti, bonding of its Mo to the face's N and hydrogen bonding of its Cl to an inhibitor's H", "shortest_distances_Å": {"its Cl to the face's Ti": 2.45}, "height_of_its_Mo_above_the_undisturbed_layer's_highest_heavy_atom_Å": -1.2, "bader_charge_of_the_bound_molecule_e": -1.63, "binding_energy_eV": {"r²SCAN+rVV10": -7.26, "rev-vdW-DF2": -6.29, "optB88-vdW": -6.57, "spread": "0.97 eV (13%)"}, "vibrations": "estimated", "desorption": {"log10_prefactor_per_second_at_400_C": 19.3, "log10_rate_constant_per_second": {"r²SCAN+rVV10": [-49.9, -34.5, -24.7], "rev-vdW-DF2": [-40.5, -27.2, -18.7], "optB88-vdW": [-43.2, -29.3, -20.4], "spread": [9.4, 7.3, 6.0]}}}, "fastest_reaction_by_r²SCAN+rVV10_at_400_C": {"equation": "MoCl₅ → MoCl₄* + Cl*", "doubts": ["Some of these results are doubtful; see the notes after them."], "sort": "scission of its Mo–Cl bond", "lengths_at_its_top_Å": {"Mo–Cl, parting": 3.48}, "barrier_eV": {"r²SCAN+rVV10": 0.92, "rev-vdW-DF2": 0.82, "optB88-vdW": 0.78, "spread": "0.14 eV (15%)"}, "top_eV": {"r²SCAN+rVV10": -6.34, "rev-vdW-DF2": -5.48, "optB88-vdW": -5.79, "spread": "0.86 eV (14%)"}, "reaction_energy_eV": {"r²SCAN+rVV10": -7.3, "rev-vdW-DF2": -6.46, "optB88-vdW": -6.75, "spread": "0.84 eV (12%)"}, "vibrations": "from the clean face and estimated", "log10_prefactor_per_second_at_400_C": 13.2, "notes_on_the_results": {"doubts": ["By r²SCAN+rVV10 at 400 °C its product mostly falls back, so its rate rests on the assumed further step, and would be higher if that is quicker."]}}, "log10_rate_of_the_fastest_reaction_per_site_per_second": {"r²SCAN+rVV10": [0.3, 0.3, 0.4], "rev-vdW-DF2": [1.6, 1.3, 1.2], "optB88-vdW": [1.7, 1.3]}}, "Al₂O₃": "The cell holds one molecule, so this is the clean surface."}, "comparison": {"about": "These are calculated steps on ideal slabs, and no forecast of whether or where a film grows, even where the methods agree. A rule that we built on such steps called 22 of 50 published cases of selective deposition rightly (44%), where always saying “no selectivity” gets 25. What follows comes from the same states as the rates above. The precursor's uptake is how often an empty site gains it for at least a second. Where the bound molecule stays that long, every collision is assumed to count, less any that a calculated saddle before that state turns back. Otherwise it's the collisions times the chance of its likeliest reaction that leaves its central atom there. It has a range where a product can fall back or carry that atom off, or where the whole molecule, if it ignored its neighbours, would fill most sites but leaves within a second, as the further step that uses that state up takes a second or no time. Where r²SCAN+rVV10 has a by-product leave within that second, its calculated exit is the further step, and gives no range. By our own criterion the inhibitor stays where a lone molecule takes the layer's form within 100 s at 100 Pa, and then can't return to the gas within a second. A form that loses an H to a metal, or an acidic one to a bare metallic nitride's N or a metal's adsorbed O (whose hop to the metal is assumed), stays instead unless it's over 0.2 eV uphill in free energy, with that H adsorbed or gone as H₂ at 0.1 Pa, and always where we lack the H's energy. The layer is then taken to be complete, unless heat removes one of its molecules, or takes one over the top of a scission on a metal (other than a β hydrogen's), within a second, which may only thin it, and the precursor then has no rate. Nor has it where a form that wouldn't last crosses such a top, or loses one of two fragments other than H, sooner than it returns to the gas. Otherwise, where no form stays the surface is taken to be clean, though a few molecules may still break there, and where only another form does, whose layer wasn't calculated, the precursor has no rate. A layer is full by our own cut-off on what a further molecule gains, and a missing molecule's site is as it was before the inhibitor came. Further bonds, cross-links and reactions of a molecule's leftover ligands are left out, and only a few sorts of loss were searched. A form that has given off a by-product is assumed not to return, though on a hydroxylated oxide it might, by taking a neighbouring OH's proton.", "the_inhibitor's_fate": {"TiN(100)": {"r²SCAN+rVV10": ["stays", "stays in another form", "stays in another form"], "rev-vdW-DF2": ["stays", "stays in another form", "stays in another form"], "optB88-vdW": ["stays", "stays in another form", "stays in another form"]}, "Al₂O₃": {"r²SCAN+rVV10": ["stays", "thins or decomposes", "thins or decomposes"], "rev-vdW-DF2": ["stays", "thins or decomposes", "thins or decomposes"], "optB88-vdW": ["stays", "thins or decomposes", "thins or decomposes"], "HSE06-D3(BJ)": ["stays", "thins or decomposes", "thins or decomposes"], "ωB97M-V": ["stays", "thins or decomposes", "thins or decomposes"]}}, "log10_of_the_precursor's_uptake_on_TiN(100)_over_that_on_Al₂O₃": {"without the inhibitor": {"r²SCAN+rVV10": [0.0, 0.0, 0.0], "rev-vdW-DF2": [0.0, 0.0, 0.0], "optB88-vdW": [0.0, 0.0, 0.0], "spread": [0.0, 0.0, 0.0]}}, "at_400_C": {"the inhibitor": "By r²SCAN+rVV10, on TiN(100) the inhibitor stays in another form, and on Al₂O₃ it thins or decomposes. On Al₂O₃ heat removes a molecule of the layer in about 10^-2 s (C₇H₁₈NO₃Si* + H* → C₇H₁₉NO₃Si, +2.7 eV). What that leaves can differ from the calculated gap.", "without the inhibitor": "By r²SCAN+rVV10, on TiN(100) the precursor binds by 6.6 eV and stays, and is assumed to be taken up at every collision, which is an upper limit, as any barrier on its way in is left out. On Al₂O₃ the precursor is taken up by reacting (O–H* + MoCl₅ → O–MoCl₄* + HCl), at about 10^4 s⁻¹. On Al₂O₃ part of that reaction's way has no calculated top, so the rate may be too high. Its calculated uptake is within tenfold on the two by all 3 methods. It's over 1 s⁻¹ on both by all 3 methods."}}, "run_times": {"about": "Measured hours of all the calculations that this pair draws on, most of which other records share. A card is a GPU.", "programs": ["dft", "dft", "PET-MAD-S 1.6.0", "dft-python", "simple-dftd3 1.7"], "r²SCAN+rVV10": {"core_hours": 1429.32}, "rev-vdW-DF2": {"core_hours": 127.34}, "optB88-vdW": {"core_hours": 125.84}, "HSE06-D3(BJ)": {"core_hours": 42.87, "card_hours": 0.1}, "ωB97M-V": {"core_hours": 103.25, "card_hours": 0.04}, "searches, and other runs": {"core_hours": 668.8, "card_hours": 0.38}}}